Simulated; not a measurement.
{"formula": "LaCoSn3", "space_group": "Cmmm", "property": "relaxed structure and formation energy", "method": {"name": "r²SCAN", "program": "dft", "known_error": "On magnetic metals in our tests, it missed measured formation enthalpies by 0.08 eV per atom and volumes by 2% on average. Its competing phases and elements may have used any of our builds. Put on one zero, their energies agreed within 0.13 meV per atom in nine of ten, but about one magnetic run in fifty ended in another state."}, "notes": ["A learned potential took the relaxation's first steps, and DFT finished it. No distortion of lower symmetry was looked for, except any that an order of spins or orbitals brings, so the crystal may be unstable against one.", "The values with spin–orbit coupling rest on a further run, with no atom moved and the spins started along c. All the others leave it out.", "The hull is built from a list of measured and predicted phases of these elements, in the same method. Most of those were relaxed by a learned potential and then loosely by DFT, which in a few left the potential's cell as it was.", "In our tests the cohesive energies of 22 transition metals missed by 0.4 eV per atom on average, and a compound carries its elements' errors in proportion.", "The states at the Fermi level are averaged over about 0.1 eV.", "A label such as Sn1 counts that element's sites, in the structure's order.", "The formation energy is relative to double hcp La, ferromagnetic fcc Co (lower in r²SCAN than its usual form) and grey Sn.", "r²SCAN puts the magnetic metals Cr, Fe and Co too low in energy beside many of their compounds, so one that has been made can seem unstable, most of all where that element is among its competing phases. In our tests, the formation energies of CoSb, Co₂P, Zr₂Co, HfCo₂, FeGe, FeSi and Cr₃Si lay about 0.1 to 0.2 eV per atom above measured ones, but those of Pt's alloys with Cr or Fe (CrPt₃, FePt, FePt₃ and Fe₃Pt) lay about as far below. r²SCAN puts grey tin, the reference for Sn, about 0.1 eV per atom too far below white tin, the metal (against the real difference in Mehl et al., arXiv:2010.07168). So a metal's formation energy can be about 0.1 eV too high for each Sn atom, as our fit to measured intermetallics also finds, with a wide scatter. That changes its energy above the hull only where elemental Sn is a competing phase.", "r²SCAN can give a metal moments that are too large, or that the real one lacks, and can choose the wrong order."], "caution": "Some of these results are doubtful; see the notes after them.", "structure": {"cell": {"a": 4.543, "b": 23.899, "c": 4.525}, "sites": [["La", "4i", 0, 0.169, 0], ["Co", "4j", 0, 0.3912, 0.5], ["Sn", "4i", 0, 0.4396, 0], ["Sn", "4j", 0, 0.0606, 0.5], ["Sn", "4j", 0, 0.2871, 0.5]], "relaxed_in": "r²SCAN", "before_relaxation": {"source": "a calculated one from the Alexandria database", "space_group": "Cmmm", "cell": {"a": 4.562, "b": 23.985, "c": 4.525}, "sites": [["La", "4i", 0, 0.1689, 0], ["Co", "4j", 0, 0.3906, 0.5], ["Sn", "4i", 0, 0.4396, 0], ["Sn", "4j", 0, 0.0608, 0.5], ["Sn", "4j", 0, 0.2874, 0.5]]}}, "values": {"formation_energy_eV_per_atom": -0.426, "energy_above_hull_meV_per_atom": 23, "cohesive_energy_eV_per_atom": 4.11, "band_gap_eV": 0.0, "states_at_fermi_level_per_eV_per_atom": 0.5, "unenhanced_sommerfeld_coefficient_mJ_per_K2_per_mol_of_atoms": 1.18, "density_g_per_cm3": 7.49, "volume_Å3_per_atom": 24.57, "magnetic_order": "ferromagnetic", "kind_of_order_is_decided_in_this_method": false, "net_moment_μB_per_formula_unit": 0.91, "formation_energy_with_spin_orbit_eV_per_atom": -0.427, "band_gap_with_spin_orbit_eV": 0.0, "states_at_fermi_level_with_spin_orbit_per_eV_per_atom": 0.51, "dimensions_of_bonding": 3, "is_polar": false, "nearest_neighbours_Å": {"Co–Sn": 2.49, "La–Sn": 3.37}, "neighbours": {"La": "10 Sn at 3.37 to 3.62 Å and 4 Co at 3.51 Å", "Co": "5 Sn (1 at 2.49, 2 at 2.54 and 2 at 2.55 Å) and 4 La at 3.51 Å", "Sn1": "2 Co at 2.54 Å (126° apart), 5 Sn (1 at 2.88 and 4 at 3.21 Å) and 2 La at 3.45 Å", "Sn2": "2 Co at 2.55 Å (126° apart), 5 Sn (1 at 2.90 and 4 at 3.21 Å) and 2 La at 3.44 Å", "Sn3": "1 Co at 2.49 Å, 2 Sn at 2.88 Å and 6 La (4 at 3.37 and 2 at 3.62 Å)"}, "lowest_mixture_of_other_formulas": [{"formula": "La2Sn5", "space_group": "Cmmm", "share_of_atoms": 0.7, "formation_energy_eV_per_atom": -0.641, "structure_is_from": "the Materials Project"}, {"formula": "Co", "share_of_atoms": 0.2}, {"formula": "Sn", "share_of_atoms": 0.1}], "energy_above_that_mixture_meV_per_atom": 23}, "notes_on_the_results": {"notes": ["Another structure of this formula, one built by analogy with a form of LaCoGe₃, in space group I4mm, lies 7 meV per atom below the crystal. That structure has a formation energy of −0.433 eV per atom and 23.7 Å³ per atom, and is listed with 5 atoms in its primitive cell. On its own mesh of k-points, that structure's gap is zero in r²SCAN.", "The magnetic order is undecided, since the lowest states are too close to rank with confidence."]}, "run_times": {"relaxation_and_ground_state": ["The learned potential PET-OMat, first guess at the structure, which DFT may not use (10 atoms): 8 s on 4 vCPUs (Intel Xeon).", "r²SCAN single point, 6 runs (10 atoms): from 14 s (128 k-points, light settings) to 39 s (128 k-points, spin-polarised, light settings) on 4 vCPUs (Intel Xeon), summing to 2.7 min.", "r²SCAN single point, 13 runs (spin-polarised): from 8 s (20 atoms, 64 k-points, light settings) to 57 s (40 atoms, 40 k-points, light settings) on 16 vCPUs, summing to 5.0 min.", "r²SCAN relaxation (10 atoms, 144 k-points, spin-polarised, 6 steps): 14 s on 16 vCPUs (AMD EPYC).", "r²SCAN single point (20 atoms, 216 k-points, spin-polarised): 9.4 min on 16 vCPUs (Intel Xeon).", "r²SCAN single point with band energies (10 atoms, 432 k-points, bands at 152 k-points, spin-polarised): 19 s on 16 vCPUs (AMD EPYC).", "r²SCAN single point with density of states (10 atoms, 100 k-points, 800-point k-mesh for the density of states, spin-polarised): 36 s on 16 vCPUs (Intel Xeon).", "r²SCAN+SOC single point with density of states (10 atoms, 100 k-points, 800-point k-mesh for the density of states): 43 s on 16 vCPUs (AMD EPYC).", "Together these used 4.5 vCPU-hours."]}}